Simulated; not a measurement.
{"formula": "La2Rh6P", "space_group": "Fm-3m", "property": "electric field gradients and quadrupole couplings", "method": {"name": "r²SCAN", "program": "dft", "known_error": "In our tests on 74 crystals, none a known magnet or with a U, 83 quadrupole couplings lay typically 10% from the measured ones, but small ones can be far off, and in four salts with nearly degenerate d orbitals Fe's Mössbauer splittings were mostly 1.6 to 3 times too large."}, "notes": ["The gradients are for atoms at rest. Vzz is the tensor's principal value of largest size.", "The gradients are those of the magnetic state, whose order, uneven filling of the orbitals or slight distortion can give a site a gradient or an asymmetry that the structure's symmetry forbids. Where it makes a site's atoms differ, the largest is given."], "caution": "The crystal's structure or ground state is in some doubt; see the notes after the results.", "structure": {"cell": {"a": 8.53}, "sites": [["La", "8c", 0.25, 0.25, 0.25], ["Rh", "24e", 0.2662, 0, 0], ["P", "4a", 0, 0, 0]], "relaxed_in": "r²SCAN", "starting_structure": "a calculated one from the Alexandria database"}, "values": {"sites": {"La": {"Vzz_1e21_V_per_m2": 0.0}, "Rh": {"Vzz_1e21_V_per_m2": -3.4, "asymmetry": 0.0, "Vzz_axis": "along ⟨100⟩ (towards a neighbouring P)"}, "P": {"Vzz_1e21_V_per_m2": 0.0}}}, "ground_state": {"method": "r²SCAN", "program": "dft", "energy_above_hull_meV_per_atom": 0, "magnetic_order": "ferromagnetic", "kind_of_order_is_decided_in_this_method": false}, "notes_on_the_results": {"notes": ["Among the atoms of Rh, Vzz lies along 3 different directions.", "By Löwdin's projections, Rh's d orbitals hold 8.37 electrons, and dxy + dx²−y² − (dxz + dyz)/2 − dz² is +0.24, with z along the axis of Vzz. These counts move charge from anions to cations, so they compare only between sites with like neighbours, and to about 0.03 electron. A positive imbalance makes Vzz more positive, but uneven p orbitals, which aren't counted, often outweigh it.", "The remaining notes are on the crystal's structure and ground state.", "The magnetic order is undecided, since the lowest states are too close to rank with confidence. DFT often gives a metal weak moments that the real one lacks, so this one's may not be real."]}, "run_times": {"this_property": ["r²SCAN single point with electric field gradients, 2 runs (9 atoms, spin-polarised): 25 s (11×11×11 k-mesh) and 36 s (14×14×14 k-mesh) on 16 vCPUs (AMD EPYC).", "r²SCAN single point (9 atoms, 8×8×8 k-mesh, spin-polarised): 55 s on 4 vCPUs (AMD EPYC).", "Together these used 20 vCPU-minutes."]}}